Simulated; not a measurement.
{"formula": "CaY2Ga2", "space_group": "P4/mbm", "property": "Bader charges", "method": {"name": "r²SCAN, with Bader's analysis of the density", "program": "our DFT code", "known_error": "In our tests on over 100 crystals, our DFT code's and VASP's mean charges of an element differed by 0.01 e in the median, and by about 0.3 e at most, in perchlorates, where our DFT code's match a calculation with all the electrons."}, "notes": ["A Bader charge is not an oxidation state: in a salt it's usually smaller, and in an alloy it also counts how the atoms share the space.", "Our own script averages the atoms' charges, and gives any maximum of the density on a bond between two like atoms of a non-metal or metalloid to those atoms.", "Electrons between the atoms, as in an electride, count as an atom's unless the density has a maximum there."], "caution": "The crystal's structure or ground state is in some doubt; see the notes after the results.", "values": {"mean_charges_e": {"Ca": 1.19, "Y": 1.41, "Ga": -1.97}, "mean_basin_volumes_Å3": {"Ca": 16.4, "Y": 20.4, "Ga": 35.5}, "electrons_outside_the_atoms_per_formula_unit": 0.07}, "structure": {"cell": {"a": 7.927, "c": 4.108}, "sites": [["Ca", "2a", 0, 0, 0], ["Y", "4h", 0.1741, 0.6741, 0.5], ["Ga", "4g", 0.3814, 0.8814, 0]], "relaxed_in": "r²SCAN", "starting_structure": "a calculated one from the Alexandria database"}, "ground_state": {"method": "r²SCAN", "program": "our DFT code", "energy_above_hull_meV_per_atom": 53, "magnetic_order": "ferromagnetic", "kind_of_order_is_decided_in_this_method": false}, "notes_on_the_results": {"notes": ["The density has maxima away from the nuclei, whose 0.07 electrons per formula unit belong to no atom.", "The remaining notes are on the crystal's structure and ground state.", "DFT often gives a metal weak moments that the real one lacks, so this one's may not be real."]}, "run_times": {"this_property": ["Our DFT code, r²SCAN single point with Bader charges, 2 runs (10 atoms, 350 k-points, spin-polarised): 24 to 31 s each on 16 vCPUs."]}}